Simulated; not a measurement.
{"series": "Core levels of the products of the adsorption of oxidants on aminated monoclinic HfO₂(001), with 3.8 bridging NH₂ and 3.8 bridging OH per nm²", "what_changes": "the oxidant", "about": "These values are gathered from the members' own records, and the series may have further members that aren't given here. A pair of members is compared in the methods that have both. The methods disagree on it if two put it in opposite orders, each by more than any stated margin, and it's otherwise too close to tell if one is within that margin. Signs are counted likewise. A percentage is null where the mean size is within the margin. Agreement between methods doesn't show that they're right.", "quantities": [{"quantity": "O 1s binding energy from the clean face's vacuum level, in eV", "methods_and_checks": ["Plane-wave PAW DFT in VASP 6.6.1, as the difference of total energies with and without a core hole, corrected on a surface for the hole's periodic images. Each functional takes the same structure, which r²SCAN+rVV10 in our DFT code relaxed, mostly from a learned potential's proposal. Each element's binding energies are tied to one measured line, so the functionals' agreement on their size shows little, and it's their changes between members that test them. The runs have a frozen core, and on our test molecules r²SCAN's 2p shifts of Al, Si, P and S were on average 6 to 7% larger than all-electron PySCF's, by up to 0.6 eV, and some metals' were off by as large a share or more. A small shift whose initial- and final-state parts nearly cancel can be off by a larger one. A member with unlike atoms of an element gives the sort that its note names. Unless the quantity names an element, that atom can be of another element from one member to the next, as the one that binds comes first. Outside metals each face has its own zero, its vacuum level, so a change of binding energy between faces includes that of their potentials, and spectra wouldn't show it as it stands. Members can differ in their site and coverage, and their own records have the known errors."], "members": [{"member": "H2O", "note": "1s of O in OH, bonded to H, and to 2 Hf of the surface; its sort is unchecked against measurements", "r²SCAN": 535.9, "HSE06": 535.88, "PBEsol": 535.91}, {"member": "O3", "note": "1s of O in HO2, bonded to O, and to Hf of the surface; its sort is unchecked against measurements", "r²SCAN": 536.96, "HSE06": 536.79, "PBEsol": 537.18}, {"member": "CO2", "note": "1s of O in CO2, bonded to C, and to 2 Hf of the surface; its sort is unchecked against measurements", "r²SCAN": 536.84, "HSE06": 536.85, "PBEsol": 536.86}], "agreement": {"margin": 0.1, "all methods": {"on_each_member's_sign": {"agree": 3, "disagree": 0}, "on_each_pair's_order": {"agree": 2, "disagree": 0, "too_close_to_tell": 1}}, "HSE06 against r²SCAN": {"on_each_member's_sign": {"agree": 3, "disagree": 0}, "on_each_pair's_order": {"agree": 2, "disagree": 0, "too_close_to_tell": 1}, "mean_difference": -0.06, "mean_absolute_difference_as_percent_of_the_mean_size": 0.0, "mean_absolute_difference_in_changes_between_members_as_percent_of_their_mean_size": 17.0}, "PBEsol against r²SCAN": {"on_each_member's_sign": {"agree": 3, "disagree": 0}, "on_each_pair's_order": {"agree": 3, "disagree": 0}, "mean_difference": 0.0833, "mean_absolute_difference_as_percent_of_the_mean_size": 0.0, "mean_absolute_difference_in_changes_between_members_as_percent_of_their_mean_size": 19.8}}}, {"quantity": "shift of the named atom's line from the free molecule's, in eV", "methods_and_checks": ["Plane-wave PAW DFT in VASP 6.6.1, as the difference of total energies with and without a core hole, corrected on a surface for the hole's periodic images. Each functional takes the same structure, which r²SCAN+rVV10 in our DFT code relaxed, mostly from a learned potential's proposal. Each element's binding energies are tied to one measured line, so the functionals' agreement on their size shows little, and it's their changes between members that test them. The runs have a frozen core, and on our test molecules r²SCAN's 2p shifts of Al, Si, P and S were on average 6 to 7% larger than all-electron PySCF's, by up to 0.6 eV, and some metals' were off by as large a share or more. A small shift whose initial- and final-state parts nearly cancel can be off by a larger one. A member with unlike atoms of an element gives the sort that its note names. Unless the quantity names an element, that atom can be of another element from one member to the next, as the one that binds comes first. Outside metals each face has its own zero, its vacuum level, so a change of binding energy between faces includes that of their potentials, and spectra wouldn't show it as it stands. Members can differ in their site and coverage, and their own records have the known errors."], "members": [{"member": "H2O", "note": "1s of O in OH, bonded to H, and to 2 Hf of the surface; counted from free H2O's O bonded to 2 H; its sort is unchecked against measurements", "r²SCAN": -4.0, "HSE06": -4.02, "PBEsol": -3.99}, {"member": "O3", "note": "1s of O in HO2, bonded to O, and to Hf of the surface; counted from free O3's O bonded to O; its sort is unchecked against measurements", "r²SCAN": -4.78, "HSE06": -4.96, "PBEsol": -4.59}, {"member": "CO2", "note": "1s of O in CO2, bonded to C, and to 2 Hf of the surface; counted from free CO2's O bonded to C; its sort is unchecked against measurements", "r²SCAN": -4.6, "HSE06": -4.57, "PBEsol": -4.56}], "agreement": {"margin": 0.1, "all methods": {"on_each_member's_sign": {"agree": 3, "disagree": 0}, "on_each_pair's_order": {"agree": 2, "disagree": 0, "too_close_to_tell": 1}}, "HSE06 against r²SCAN": {"on_each_member's_sign": {"agree": 3, "disagree": 0}, "on_each_pair's_order": {"agree": 3, "disagree": 0}, "mean_difference": -0.0567, "mean_absolute_difference_as_percent_of_the_mean_size": 1.7, "mean_absolute_difference_in_changes_between_members_as_percent_of_their_mean_size": 26.9}, "PBEsol against r²SCAN": {"on_each_member's_sign": {"agree": 3, "disagree": 0}, "on_each_pair's_order": {"agree": 2, "disagree": 0, "too_close_to_tell": 1}, "mean_difference": 0.08, "mean_absolute_difference_as_percent_of_the_mean_size": 1.8, "mean_absolute_difference_in_changes_between_members_as_percent_of_their_mean_size": 23.1}}}, {"quantity": "shift from the substrate's own line, of a surface atom that the species has changed, in eV", "methods_and_checks": ["Plane-wave PAW DFT in VASP 6.6.1, as the difference of total energies with and without a core hole, corrected on a surface for the hole's periodic images. Each functional takes the same structure, which r²SCAN+rVV10 in our DFT code relaxed, mostly from a learned potential's proposal. Each element's binding energies are tied to one measured line, so the functionals' agreement on their size shows little, and it's their changes between members that test them. The runs have a frozen core, and on our test molecules r²SCAN's 2p shifts of Al, Si, P and S were on average 6 to 7% larger than all-electron PySCF's, by up to 0.6 eV, and some metals' were off by as large a share or more. A small shift whose initial- and final-state parts nearly cancel can be off by a larger one. A member with unlike atoms of an element gives the sort that its note names. Unless the quantity names an element, that atom can be of another element from one member to the next, as the one that binds comes first. Outside metals each face has its own zero, its vacuum level, so a change of binding energy between faces includes that of their potentials, and spectra wouldn't show it as it stands. Members can differ in their site and coverage, and their own records have the known errors."], "members": [{"member": "H2O", "note": "4f7/2 of surface Hf bonded to 5 O and N, and to O of the species; its sort is unchecked against measurements", "r²SCAN": -0.03, "HSE06": -0.03, "PBEsol": -0.03}, {"member": "O3", "note": "4f7/2 of surface Hf bonded to 5 O, and to O of the species; its sort is unchecked against measurements", "r²SCAN": -0.14, "HSE06": -0.12, "PBEsol": -0.11}, {"member": "CO2", "note": "4f7/2 of surface Hf bonded to 5 O, and to 2 O of the species; its sort is unchecked against measurements", "r²SCAN": -0.01, "HSE06": 0.0, "PBEsol": -0.01}], "agreement": {"margin": 0.1, "all methods": {"on_each_member's_sign": {"agree": 1, "disagree": 0, "too_close_to_tell": 2}, "on_each_pair's_order": {"agree": 0, "disagree": 0, "too_close_to_tell": 3}}, "HSE06 against r²SCAN": {"on_each_member's_sign": {"agree": 1, "disagree": 0, "too_close_to_tell": 2}, "on_each_pair's_order": {"agree": 1, "disagree": 0, "too_close_to_tell": 2}, "mean_difference": 0.01, "mean_absolute_difference_as_percent_of_the_mean_size": null, "mean_absolute_difference_in_changes_between_members_as_percent_of_their_mean_size": null}, "PBEsol against r²SCAN": {"on_each_member's_sign": {"agree": 1, "disagree": 0, "too_close_to_tell": 2}, "on_each_pair's_order": {"agree": 0, "disagree": 0, "too_close_to_tell": 3}, "mean_difference": 0.01, "mean_absolute_difference_as_percent_of_the_mean_size": null, "mean_absolute_difference_in_changes_between_members_as_percent_of_their_mean_size": null}}}]}